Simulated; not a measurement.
{"formula": "Ca2Bi10O17", "space_group": "P1", "property": "orbital make-up of the electronic states", "method": {"name": "r²SCAN+rVV10, with Löwdin's projections of the states", "program": "our DFT code", "known_error": "In our tests on 61 crystals, our DFT code and VASP agreed within 0.05 eV on a centre and 1 point on a share nine times in ten, but another choice of orbitals often changes a share by 10 to 60% of itself, and typically moves a centre by 0.1 eV, or by 0.3 for an early metal's d and 0.7 for a metal's p."}, "notes": ["Our DFT code projects the states on free atoms' orbitals, made orthogonal by Löwdin's method, and our own script averages over energy, so counts and shares are approximate.", "A shell's centre is the mean energy of the middle 80% of its filled states, over all its element's atoms, and its marks are the means around their 10% and 90% points. Its count includes its share of the bonds, so a formally empty shell has one too.", "What a shell has below the lowest energy that is counted, as in the 2s bands of N, O and F, is left out, so its count can be short.", "Energies are from the valence-band top, and states are counted down to −12 eV, or −17 for Bi 6s. A shell may have gaps between its marks, so its centre is a mean and needn't be a level. Weight in a distant band can pull a mark far out, and the centre too.", "The shares of the highest filled and the lowest empty state are means over any states that are degenerate with them. Those within 0.3 eV can differ, since a flatter band nearby can outweigh that state.", "The rest of the states lies in shells that aren't named, such as most elements' outer s, or in no orbital, as between the atoms. Most metals' empty p shells aren't projected on, so their neighbours' counts and shares take in part of that weight.", "The empty d shell of Ca is projected on for the shares, and not for the counts.", "The d shell of Ca is wide enough to take in part of the neighbours' states, so its weight in the filled states can be too high.", "These states are calculated without spin–orbit coupling, which would split Bi 6p.", "The remaining notes are on the crystal's structure and ground state.", "Without spin–orbit coupling, a wide gap in r²SCAN+rVV10 of an oxide of Bi is typically within about 10% of the measured edge of absorption.", "With spin–orbit coupling a gap in r²SCAN+rVV10 is usually too narrow, so it needn't be nearer the real one than the gap without."], "caution": "The crystal's structure or ground state is in some doubt; see the notes after the results.", "values": {"filled_shells": {"Bi 6s": {"electrons_per_atom": 1.6, "centre_eV": -8.19, "lower_mark_eV": -10.1, "upper_mark_eV": -1.1}, "Bi 6p": {"electrons_per_atom": 1.5, "centre_eV": -3.22, "lower_mark_eV": -5.0, "upper_mark_eV": -1.0}, "O 2p": {"electrons_per_atom": 5.0, "centre_eV": -2.18, "lower_mark_eV": -5.2, "upper_mark_eV": -0.5}}, "shares_within_0.3_eV_of_the_valence_band_top_percent": {"O 2p": 77, "Bi 6s": 12, "Bi 6p": 8, "Ca 3d": 1, "the rest": 2}, "shares_within_0.3_eV_of_the_conduction_band_bottom_percent": {"Bi 6p": 60, "O 2p": 21, "Bi 6s": 4, "Ca 3d": 1, "the rest": 14}, "shares_of_the_highest_filled_state_percent": {"O 2p": 78, "Bi 6s": 12, "Bi 6p": 8, "the rest": 2}, "shares_of_the_lowest_empty_state_percent": {"Bi 6p": 62, "O 2p": 20, "Bi 6s": 3, "Ca 3d": 1, "the rest": 14}}, "structure": {"cell": {"a": 7.365, "b": 7.161, "c": 9.818, "alpha": 94.36, "beta": 103.15, "gamma": 104.34}, "sites": [["Ca", "1a", 0, 0, 0], ["Ca", "1a", 0.6227, 0.5106, 0.9799], ["Bi", "1a", 0.2355, 0.1349, 0.6963], ["Bi", "1a", 0.2123, 0.6278, 0.6357], ["Bi", "1a", 0.3117, 0.895, 0.3042], ["Bi", "1a", 0.4164, 0.4034, 0.3036], ["Bi", "1a", 0.5182, 1.0058, 1.0177], ["Bi", "1a", 0.6837, 0.1564, 0.6322], ["Bi", "1a", 0.7681, 0.6712, 0.6896], ["Bi", "1a", 0.8203, 0.8345, 0.3311], ["Bi", "1a", 0.9201, 0.3176, 0.2816], ["Bi", "1a", 1.1359, 0.518, 0.9833], ["O", "1a", 0.0316, 0.8154, 0.6373], ["O", "1a", 0.1451, 0.1606, 0.2268], ["O", "1a", 0.1579, 0.5546, 0.2726], ["O", "1a", 0.2424, 0.8179, 0.0822], ["O", "1a", 0.409, 0.4861, 0.1106], ["O", "1a", 0.2692, 0.1425, 0.9085], ["O", "1a", 0.3324, 0.6226, 0.8504], ["O", "1a", 0.3972, 0.9358, 0.6552], ["O", "1a", 0.5492, 0.3247, 0.7452], ["O", "1a", 0.5547, 0.7815, 0.3839], ["O", "1a", 0.5287, 0.1204, 0.2334], ["O", "1a", 0.7673, 0.5376, 0.3114], ["O", "1a", 0.7396, 0.8422, 0.1142], ["O", "1a", 0.7878, 0.2764, 0.0649], ["O", "1a", 0.8258, 0.0154, 0.7759], ["O", "1a", 0.8816, 0.6788, 0.9007], ["O", "1a", 0.9264, 0.4404, 0.6709]], "relaxed_in": "r²SCAN+rVV10", "starting_structure": "a calculated one from the Alexandria database"}, "ground_state": {"method": "r²SCAN+rVV10", "program": "our DFT code", "energy_above_hull_meV_per_atom": 38, "magnetic_order": "none"}, "notes_on_the_results": {"notes": ["The remaining notes are on the crystal's structure and ground state.", "The crystal's relaxation moved far from the starting structure.", "The ground state's band edges weren't searched for again with spin–orbit coupling, so its gap with that may be too wide."]}, "run_times": {"this_property": ["Our DFT code, r²SCAN+rVV10 single point with density of states, 2 runs (29 atoms, 48 k-points, 384-point k-mesh for the density of states): 4.0 min each on 16 vCPUs (AMD EPYC).", "Of these, the runs added for the analysis of the shells (methods run: r²SCAN+rVV10) used 63 vCPU-minutes.", "Of these, the runs added for the analysis of the band edges (methods run: r²SCAN+rVV10) used 64 vCPU-minutes.", "A calculation may also rest on runs that weren't added for it."]}}